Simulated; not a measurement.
{"formula": "Pd6PtAu3", "space_group": "Pbam", "property": "magnetic ground state among collinear orders", "method": {"name": "r²SCAN", "program": "dft", "known_error": "On metals with no moment on V to Ni or in an f shell in our tests, it told rightly whether a magnet has a net moment or is an antiferromagnet in 4 of 7, gave moments to 7 of 18 that have no magnetic order, and made weak magnets' moments several times too large. Its competing phases and elements may have used any of our builds. Put on one zero, their energies agreed within 0.13 meV per atom in nine of ten, but about one magnetic run in fifty ended in another state."}, "notes": ["The moments are spins alone, and a site's is that within a sphere whose radius is about 0.4 of its atom's shortest bond.", "A label such as Pd1 counts that element's sites, in the structure's order.", "The values with spin–orbit coupling rest on a further run, with no atom moved and the spins started along c. All the others leave it out."], "caution": "Some of these results are doubtful; see the notes after them.", "structure": {"cell": {"a": 4.841, "b": 23.1, "c": 2.82}, "sites": [["Pd", "4g", 0.1728, 0.304, 0], ["Pd", "4g", 0.1713, 0.5994, 0], ["Pd", "4h", 0.167, 0.9017, 0.5], ["Pt", "2a", 0, 0, 0], ["Au", "2d", 0, 0.5, 0.5], ["Au", "4h", 0.1719, 0.1999, 0.5]], "relaxed_in": "r²SCAN", "starting_structure": "a calculated one from the Alexandria database"}, "values": {"magnetic_order": "ferromagnetic", "kind_of_order_is_decided_in_this_method": false, "net_moment_μB_per_formula_unit": 1.5, "magnetisation_T": 0.11, "site_moments_μB": {"Pd1": 0.13, "Pd2": 0.23, "Pd3": 0.26, "Pt": 0.27}, "spin_polarisation_at_fermi_level_percent": -40, "with_spin_orbit": {"sizes_of_spin_moments_μB": {"Pd": {"from": 0.1, "to": 0.2}, "Pt": 0.2}, "net_spin_moment_μB_per_formula_unit": 1.18}, "without_it_on_the_same_k_points": {"sizes_of_spin_moments_μB": {"Pd": {"from": 0.16, "to": 0.31}, "Pt": 0.33}, "net_spin_moment_μB_per_formula_unit": 1.84}, "list_of_orders": [{"order": "parallel spins", "energy_meV_per_magnetic_atom": 0}, {"order": "spins opposed in all of the Pd2–Pd3 pairs at 7.13 Å", "energy_meV_per_magnetic_atom": 1.5}, {"order": "no moments", "energy_meV_per_magnetic_atom": 5.9}]}, "ground_state": {"method": "r²SCAN", "program": "dft", "energy_above_hull_meV_per_atom": 47}, "notes_on_the_results": {"notes": ["By their coarse meshes of k-points, the list's energies can be several meV off.", "The polarisation is averaged over about 0.1 eV, and is negative since it favours the minority spin.", "The magnetic order is undecided, since the lowest states are too close to rank with confidence. One of them has opposed spins and no net moment, and the values are for another. DFT often gives a metal weak moments that the real one lacks, so this one's may not be real.", "This is the lowest state found from 86 collinear starts. The list's distances and energies, per magnetic atom, are from rougher runs with fewer k-points, on the structure relaxed from parallel spins. With the two compared states relaxed and with the full k-points, the best other state lies 1.6 meV per magnetic atom higher. The atoms that count as magnetic here are 2/3 of the Pd and all of the Pt."]}}